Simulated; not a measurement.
{"formula": "CaSc2Se4", "space_group": "P2/m", "property": "refractive index and optical absorption", "method": {"name": "r²SCAN+rVV10 by independent particles, moved to HSE06's gap, without excitons, local fields, phonons or spin–orbit coupling", "program": "dft", "known_error": "In our tests on 54 crystals with direct gaps over 1.2 eV, it missed the refractive index measured below the gap by 3% on average, while Abbe numbers were about a quarter too high, and absorption near the edge was often only half the measured."}, "notes": ["The onsets share the error of HSE06's gap. In our tests on 150 semiconductors to which it gave 1 to 4 eV, HSE06 missed the measured gap by 0.3 eV on average, and was up to about 1 eV too narrow in ionic ones."], "caution": "Some of these results are doubtful; see the notes after them.", "values": {"refractive_index_at_long_wavelengths": 2.61, "electronic_permittivity": 6.81, "refractive_index_at_589_nm": 2.91, "refractive_index_at_589_nm_by_polarisation": {"nearly perpendicular to the ab plane": 2.7, "along b": 2.97, "at 6° from a": 3.06}, "birefringence_at_long_wavelengths": 0.2, "birefringence_at_589_nm": 0.365, "abbe_number": null, "onset_of_direct_absorption_at_1_per_μm_eV": 2.64, "onset_above_band_gap_eV": 1.11, "onset_of_direct_absorption_at_10_per_μm_eV": 2.88, "direct_absorption_at_589_nm_per_μm": 0.083, "efficiency_of_an_ideal_solar_cell_0.5_μm_thick_by_direct_absorption_percent": 6.8}, "structure": {"cell": {"a": 6.645, "b": 3.921, "c": 7.064, "beta": 107.6}, "sites": [["Ca", "1a", 0, 0, 0], ["Sc", "1f", 0, 0.5, 0.5], ["Sc", "1g", 0.5, 0, 0.5], ["Se", "2m", 0.242, 0, 0.7231], ["Se", "2n", 0.2637, 0.5, 0.2692]], "relaxed_in": "r²SCAN+rVV10", "starting_structure": "a calculated one, made by putting other elements into a structure from the Materials Project or the Crystallography Open Database and relaxing it with the learned potential PET-OMat"}, "ground_state": {"method": "r²SCAN+rVV10", "program": "dft", "energy_above_hull_meV_per_atom": 13, "magnetic_order": "none"}, "notes_on_the_results": {"notes": ["Every transition is moved up by 0.53 eV, which makes the least direct gap 1.53 eV, as in HSE06. That is also its band gap.", "The transition across r²SCAN+rVV10's least direct gap, at Γ, is weak: its Kane energy 2|p|²/m is 0.02 eV, as a mean over polarisations. The first transition at that point whose mean Kane energy is 1 eV or more lies 1.15 eV higher.", "Direct absorption that is under 1 per μm, but can still matter in a thick piece, begins at the least direct gap of 1.53 eV.", "Some polarisation reaches 1 per μm at 2.60 eV, and at 2.92 eV all of them do, a spread of 0.33 eV. The first polarisation lies along b and the last nearly perpendicular to the ab plane, 90° apart.", "Up to 9 eV, the mean ε₂, smoothed, has peaks of 9.8 at 3.4 eV and 8.6 at 5.3 eV.", "Light of 589 nm lies above the direct gap, so the index there is the real part of a complex one, which we haven't tested and which can change fast with the wavelength. The mean index rises by 0.3826 from 656 to 486 nm, for an Abbe number of 5.0, which doesn't count, since the crystal absorbs at or near those wavelengths.", "Sunlight (AM1.5G) offers 27.8 mA/cm² above the band gap of 1.53 eV, of which a film 500 nm thick on a mirror, with no reflection at its front, absorbs 6.2. With only the radiative loss of a perfect absorber with that gap, a film's efficiency would be 6.8%.", "Spin–orbit coupling, which is left out, narrows the least direct gap by 0.12 eV, and may move the onsets by as much.", "The remaining notes are on the crystal's structure and ground state.", "Another structure of this formula, one built by analogy with a form of CaSc₂S₄, in space group Pnma, lies 6 meV per atom below the crystal.", "At its size, the gap in r²SCAN+rVV10 is typically 20 to 40% too narrow, by our tests, and can be under half the real one."]}, "run_times": {"this_property": ["HSE06 single point with band energies (7 atoms, 96 k-points, bands at 4 k-points): 24 s on 16 vCPUs (AMD EPYC).", "r²SCAN+rVV10 single point with independent-particle optics, 2 runs (7 atoms, 100 k-points): 25 s (1 k-point for the optics, 27 empty bands) and 7.4 min (48 empty bands) on 4 vCPUs (AMD EPYC).", "Together these used 38 vCPU-minutes."]}}